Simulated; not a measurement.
{"formula": "CsBi3Se5", "space_group": "Pnma", "property": "relaxed structure and ground state", "method": {"name": "vdW-DF3-opt2", "program": "VASP 6.6.1", "in_general": "The crystal is relaxed with density functional theory in VASP, a plane-wave PAW code, using vdW-DF3-opt2, a nonlocal van der Waals functional, with spin. DFT starts from a learned potential's guess (PET-MAD or PET-OMat) where that lies near the starting structure, and from the starting structure too where the guess goes far. A few collinear magnetic orders are tried wherever a moment survives, and the relaxation keeps the starting symmetry unless such an order lowers it. All this is at 0 K, for perfectly ordered crystals, without zero-point energy, spin–orbit coupling or a Hubbard U. VASP gives the energies, forces and stresses, and our own optimiser moves the atoms and the cell, with the stress corrected for the finite cutoff.", "caveats": ["Spin–orbit coupling, which is left out, may narrow or close this gap. In our tests on 266 insulators with bismuth, pooled over methods from PBE and r²SCAN to hybrids and G₀W₀, it took 0.45 eV off the gap in the median, and up to 1.7."]}, "structure": {"cell": {"a": 22.496, "b": 4.162, "c": 12.45}, "sites": [["Cs", "4c", 0.2123, 0.25, 0.0112], ["Bi", "4c", 0.0256, 0.25, 0.1367], ["Bi", "4c", 0.1249, 0.25, 0.6968], ["Bi", "4c", 0.4254, 0.25, 0.9078], ["Se", "4c", 0.0631, 0.25, 0.9149], ["Se", "4c", 0.1571, 0.25, 0.4722], ["Se", "4c", 0.2981, 0.25, 0.2556], ["Se", "4c", 0.3857, 0.25, 0.6939], ["Se", "4c", 0.4795, 0.25, 0.1389]], "relaxed_in": "vdW-DF3-opt2", "starting_structure": "a measured one from the Crystallography Open Database", "before_relaxation": {"space_group": "Pnma", "cell": {"a": 22.74, "b": 4.171, "c": 12.472}, "sites": [["Cs", "4c", 0.212, 0.25, 0.0115], ["Bi", "4c", 0.0238, 0.25, 0.1366], ["Bi", "4c", 0.1237, 0.25, 0.6937], ["Bi", "4c", 0.4255, 0.25, 0.9062], ["Se", "4c", 0.0633, 0.25, 0.9154], ["Se", "4c", 0.1561, 0.25, 0.4714], ["Se", "4c", 0.3011, 0.25, 0.2526], ["Se", "4c", 0.388, 0.25, 0.6942], ["Se", "4c", 0.4808, 0.25, 0.139]]}}, "values": {"volume_Å3_per_atom": 32.38, "density_g_per_cm3": 6.58, "formation_energy_eV_per_atom": -0.588, "band_gap_eV": 0.96, "least_direct_gap_eV": 1.04, "magnetic_order": "none"}, "measured": ["Measured at an unlisted temperature: a = 22.740 Å, b = 4.171 Å and c = 12.472 Å (Kim et al., Chemical Communications, 2006; COD 7100873). The relaxed volume is 1.5% smaller. In the measured cell, the relaxed fractional coordinates put every atom within 0.08 Å of its measured place."], "notes_on_the_results": {"notes": ["Relaxed CsBi₃Se₅: space group Pnma, 36 atoms in the primitive cell, 32.38 Å³ per atom, 6.58 g/cm³", "Neighbours: Cs has 8 Se at 3.56 to 3.81 Å. Bi1 and Bi3 have 6 Se at 2.81 to 3.12 Å [BiSe₆ octahedron, uneven bonds, angles 84 to 93°]. Bi2 has 6 Se at 2.81 to 3.22 Å [BiSe₆ octahedron, uneven bonds, angles 81 to 96°]. Se1 has 4 Bi (1 at 2.89, 2 at 2.95 and 1 at 3.05 Å) and 1 Cs at 3.56 Å. Se2 and Se4 have 3 Bi at 2.81 to 2.97 Å and 2 Cs at 3.63 to 3.79 Å. Se3 has 2 Bi at 2.81 Å (96° apart) and 3 Cs (1 at 3.60 and 2 at 3.81 Å). Se5 has 6 Bi at 2.98 to 3.22 Å.", "Formation energy: −0.588 eV per atom, from bcc Cs (space group Im-3m), rhombohedral Bi (space group R-3m) and trigonal Se (space group P3_121).", "Magnetism: no moments survive from a start with parallel spins.", "Band gap (vdW-DF3-opt2): 0.96 eV, indirect, from a point near k = (0, 0.13, 0.21) to the zone-boundary point k = (0, 0, 0.5). At their nearest, the two edges' k-points lie 0.24 Å⁻¹ apart. The least direct gap is 1.04 eV, at a point near k = (0, 0, 0.46). Spin–orbit coupling, which is left out, may narrow or close this gap. In our tests on 266 insulators with bismuth, pooled over methods from PBE and r²SCAN to hybrids and G₀W₀, it took 0.45 eV off the gap in the median, and up to 1.7. Here k is in the reciprocal axes of the conventional cell."]}, "run_times": {"this_calculation": ["The learned potential PET-MAD, first guess at the structure, which DFT may not use (36 atoms): 13 s on 4 vCPUs (AMD EPYC).", "VASP, vdW-DF3-opt2 single point, 2 runs (36 atoms): 4.2 min (6 k-points, spin-polarised, light settings) and 7.8 min (20 k-points) on 32 vCPUs (AMD EPYC).", "The learned potential PET-OMat, finite-difference Hessian to precondition DFT's relaxation (36 atoms): 14 s on 4 vCPUs (AMD EPYC).", "VASP, vdW-DF3-opt2 relaxation (36 atoms, 6 k-points, 4 steps): 12 min on 32 vCPUs (AMD EPYC).", "VASP, vdW-DF3-opt2 single point with band energies (36 atoms, 20 k-points, bands at 106 k-points): 67 min on 32 vCPUs (Intel Xeon).", "Together these used 49 vCPU-hours."]}}